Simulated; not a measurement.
{"formula": "Ba4AgF10", "space_group": "R-3m", "property": "refractive index and optical absorption", "method": {"name": "r²SCAN by independent particles, moved to HSE06's gap, without excitons, local fields, phonons or spin–orbit coupling", "program": "dft", "known_error": "We have no test on magnets, and in our tests on 54 other crystals with direct gaps over 1.2 eV, it missed the refractive index measured below the gap by 3% on average."}, "notes": ["The onsets share the error of HSE06's gap. We have no test on such magnets, and in our tests on 44 magnetic insulators of 3d metals HSE06 missed the measured gap by 0.7 eV on average.", "Coordinates of k are in the reciprocal axes of the conventional cell.", "The remaining notes are on the crystal's structure and ground state.", "r²SCAN can choose the wrong magnetic order, or give one to a crystal that really has none."], "caution": "Some of these results are doubtful; see the notes after them.", "structure": {"cell": {"a": 4.363, "c": 50.384}, "sites": [["Ag", "3a", 0, 0, 0], ["Ba", "6c", 0, 0, 0.2023], ["Ba", "6c", 0, 0, 0.3928], ["F", "6c", 0, 0, 0.0414], ["F", "6c", 0, 0, 0.149], ["F", "6c", 0, 0, 0.2559], ["F", "6c", 0, 0, 0.3427], ["F", "6c", 0, 0, 0.4466]], "relaxed_in": "r²SCAN", "starting_structure": "a calculated one from the Alexandria database"}, "values": {"refractive_index_at_long_wavelengths": 1.61, "electronic_permittivity": 2.59, "refractive_index_at_589_nm": 1.77, "refractive_index_at_589_nm_by_polarisation": {"across c": 1.86, "along c": 1.6}, "birefringence_at_long_wavelengths": 0.051, "birefringence_at_589_nm": 0.262, "abbe_number": null, "onset_of_direct_absorption_at_1_per_μm_eV": 1.98, "onset_above_band_gap_eV": 0.34, "onset_of_direct_absorption_at_10_per_μm_eV": 5.78, "direct_absorption_at_589_nm_per_μm": 5.7, "efficiency_of_an_ideal_solar_cell_0.5_μm_thick_by_direct_absorption_percent": 17.3}, "ground_state": {"method": "r²SCAN", "program": "dft", "energy_above_hull_meV_per_atom": 55, "magnetic_order": "ferromagnetic", "kind_of_order_is_decided_in_this_method": false}, "notes_on_the_results": {"notes": ["Every transition is moved up by 1.67 eV, which makes the least direct gap 1.98 eV, as in HSE06. The band gap in HSE06 is 1.64 eV, and without phonons nothing is absorbed between the two.", "The transition across r²SCAN's least direct gap, at the zone-boundary point k = (0, 0, 1.5), is forbidden or nearly so: its Kane energy 2|p|²/m is under 0.01 eV. No transition at that point up to 3.0 eV higher has a mean Kane energy of 1 eV.", "Some polarisation reaches 1 per μm at 1.98 eV, and at 3.01 eV all of them do, a spread of 1.03 eV. By axis, it is first reached at 1.98 eV across c and 3.01 eV along c.", "Up to 9 eV, the mean ε₂, smoothed, has peaks of 0.91 at 2.2 eV, 0.74 at 3.1 eV, 0.41 at 3.9 eV and 1.1 at 6.2 eV.", "Light of 589 nm lies above the direct gap, so the index there is the real part of a complex one, which we haven't tested and which can change fast with the wavelength. The mean index doesn't rise from 656 nm to 486, where it is 1.75 and 1.53, so it has no Abbe number.", "Sunlight (AM1.5G) offers 24.4 mA/cm² above the band gap of 1.64 eV, of which a film 500 nm thick on a mirror, with no reflection at its front, absorbs 14.2 by direct transitions. With only the radiative loss of a perfect absorber with that gap, a film's efficiency would be 17.3%. With so indirect a gap a real film also absorbs with a phonon's help, as silicon does, and could be far more efficient. That is as uncertain as the absorption near the edge.", "The shift exceeds the gap that it corrects, so the strength of the absorption near the edge is uncertain. Where that absorption is strong, the index is uncertain too, even at long wavelengths. In a magnet one shift for all transitions is crude, and those within an ion's own shell, which colour many such crystals, are missing.", "The remaining notes are on the crystal's structure and ground state.", "The magnetic order is undecided, since the lowest states are too close to rank with confidence.", "Without a U, the gap in r²SCAN of a compound with moments on an open d shell can be several times too narrow."]}, "run_times": {"this_property": ["HSE06 single point with band energies (15 atoms, 25 k-points, bands at 3 k-points, spin-polarised): 34 s on 16 vCPUs (AMD EPYC).", "r²SCAN single point with independent-particle optics, 2 runs (15 atoms, 200 k-points, spin-polarised): 25 s (1 k-point for the optics, 39 empty bands) and 4.7 min (75 empty bands) on 16 vCPUs (AMD EPYC).", "Together these used 91 vCPU-minutes."]}}